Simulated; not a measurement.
{"material": "Ag(111) on Al-ended LiAlO₂(101) (γ-LiAlO₂ structure)", "family": "metal films on oxides and halides", "design": {"metal": "Ag(111)", "substrate": "LiAlO2(101):Al"}, "interface": "Ag(111) on Al-ended LiAlO₂(101) (γ-LiAlO₂ structure)", "metal_structure": "fcc", "model": "A clean film on a clean face, at 0 K. It is strained to a common cell with at least six of its atoms to a layer, and never to a smaller one or a multiple of that, even where the two lattices match, so it usually meets the face at many different sites. The work of adhesion is the work to part them, or twice the metal's surface energy if that is less. The contact angle follows from it by the Young–Dupré equation.", "method": "r²SCAN+rVV10 with PAW at 450 eV, in the DFT code. The learned potential PET-MAD searched for the face's reconstruction and the film's placing, and DFT relaxed the lowest that it found, with the ceramic's lower half held and the film's outer layers rigid. There is no dipole correction. Each material's crystal and surface energy, and an insulator's band edges, were calculated once beforehand, and aren't among this design's timed runs.", "check_against_measurements": {"summary": "The work of adhesion was compared with published wetting, mostly read at second hand (Harding 1970, Ogino 1973, Li 1992, Gladkikh 2015, and others). Nearly all is of liquid drops, whose works were divided by 0.78, the median ratio of the liquids' measured tensions to the calculated surface energies. On 46 pairs, changes were 0.73 J/m² off, against 0.84 for predicting none, but changes of substrate alone were no better than predicting none, and Fe, Co and Ni on silica came out about 1 J/m² too low. So the least change is supported only for a change of metal. A single contact angle, fitted to all pairs, does better, at 0.60. Pairs that reacted in the laboratory were left out, though some are allowed here, such as Ti on MgO. The angle was not scored, and the height and the barrier are unchecked. Three pairs that were found later, on Y₂O₃ and BaTiO₃, were missed by 0.4 to 0.6 J/m², and leave those figures nearly as they are. Only 16 of the listed crystals were compared, so the rest are unchecked, as are films of Sb, Bi and compounds.", "properties": {"work of adhesion": {"bar": "missed, with an error in a change of 0.73 J/m² where at most 0.45 was allowed, and 73% of signs right where 80% were needed", "least_change_taken_as_resolved": "0.8 J/m²"}}, "failed": {"a work of adhesion's change between two substrates": "an error in a change of 0.68 J/m², against a bar of 0.45 and 0.60 for predicting no change"}}, "warnings": ["This face's ending names its highest atoms, or an ionic crystal's highest cation, which needn't make up its whole outer plane."], "work_of_adhesion_J_per_m2": 0.94, "work_to_part_J_per_m2": 0.94, "work_to_part_before_sides_relax_J_per_m2": 1.38, "work_to_part_by_PET_MAD_J_per_m2": 0.65, "given_back_as_sides_relax_J_per_m2": {"film": 0.06, "ceramic": 0.38}, "contact_angle_degrees": 104, "metal_surface_energy_J_per_m2": 1.24, "ceramic_surface_energy_mean_of_both_faces_J_per_m2": 1.73, "first_layer_above_highest_ceramic_atom_angstrom": 1.98, "first_layer_to_nearest_ceramic_atom": {"Ag–O": {"least_angstrom": 2.2, "mean_angstrom": 2.8, "film_atoms": 6, "film_atoms_near_the_least": 3, "near_means_within_angstrom": 0.35}, "Ag–Al": {"least_angstrom": 2.68, "mean_angstrom": 3.01, "film_atoms": 6, "film_atoms_near_the_least": 2, "near_means_within_angstrom": 0.35}, "Ag–Li": {"least_angstrom": 4.13, "mean_angstrom": 4.72, "film_atoms": 6, "film_atoms_near_the_least": 1, "near_means_within_angstrom": 0.35}}, "in_the_top_angstrom_of_a_cell_of_the_bare_face": "3 O and 1 Al", "area_angstrom2": 41.6, "film_principal_strains": [0.0303, -0.0653], "angle_as_laid_between_film_shortest_in_plane_bond_and_face_shortest_repeat_degrees": 27.6, "k_mesh": [5, 3, 1], "electron_barrier_with_HSE06_edges_eV": 3.29, "ceramic_HSE06_gap_on_its_mesh_eV": 6.59, "barrier_range_over_the_middle_atoms_eV": 0.37, "barrier_definition": "The bulk's HSE06 conduction edge, lined up on the electrostatic potential at the slab's middle atoms, less the slab's r²SCAN+rVV10 Fermi level. The range is the span of those atoms' line-ups. That span is between single sites of a thin, relaxed slab, and isn't the mean's error. In 173 test designs the innermost atoms alone moved the mean by at most about 0.25 eV.", "bulk_HSE06_and_r2SCAN_edges_seconds_on_16_CPUs": 29, "crystals": ["LiAlO₂ is indexed in P41212, with a = 5.143 Å, c = 6.233 Å, as DFT relaxed it. It started from the Crystallography Open Database's entry 4002659, which PET-MAD relaxed first."], "structure_relaxed_by_PET_MAD": {"cell_angstrom": [[0.0, -5.143, 0.0], [8.081, 0.0, 0.0], [0.0, 0.0, 31.821]], "elements": ["O", "Al", "O", "O", "Al", "Al", "O", "O", "Al", "O", "Li", "O", "Li", "Li", "O", "Li", "O", "Al", "O", "O", "Al", "Al", "O", "O", "Al", "O", "Li", "O", "Li", "Li", "O", "Li", "O", "Al", "O", "O", "Al", "Al", "O", "O", "Al", "O", "Li", "O", "Li", "Li", "O", "Li", "Ag", "Ag", "Ag", "Ag", "Ag", "Ag", "Ag", "Ag", "Ag", "Ag", "Ag", "Ag", "Ag", "Ag", "Ag", "Ag", "Ag", "Ag", "Ag", "Ag", "Ag", "Ag", "Ag", "Ag"], "positions_angstrom": [[3.088, -1.381, 17.127], [1.494, -0.804, 16.867], [1.4, -4.228, 16.793], [5.781, -0.908, 16.343], [5.939, -4.315, 16.38], [4.292, -1.741, 15.931], [4.542, -3.458, 15.872], [0.719, -1.661, 15.575], [0.723, -3.419, 15.412], [7.186, -4.032, 15.172], [7.149, -0.969, 14.931], [3.694, -1.12, 14.394], [3.502, -4.23, 14.469], [1.929, -1.632, 13.906], [1.717, -3.644, 13.965], [6.344, -3.516, 13.467], [6.344, -1.488, 13.259], [4.714, -0.9, 12.977], [4.703, -4.288, 12.787], [0.962, -0.856, 12.437], [1.165, -4.243, 12.405], [7.556, -1.675, 11.991], [7.757, -3.428, 11.962], [4.006, -1.714, 11.593], [4.003, -3.472, 11.402], [2.381, -4.076, 11.124], [2.348, -0.959, 10.96], [6.989, -1.081, 10.438], [6.842, -4.16, 10.406], [5.18, -1.602, 9.969], [5.033, -3.651, 9.987], [1.597, -3.51, 9.478], [1.565, -1.52, 9.306], [8.032, -0.891, 9.026], [8.052, -4.273, 8.824], [4.24, -0.852, 8.418], [4.511, -4.228, 8.41], [2.741, -1.69, 7.976], [3.009, -3.438, 7.983], [7.33, -1.665, 7.586], [7.399, -3.447, 7.369], [5.776, -4.098, 7.212], [5.678, -0.898, 7.146], [2.056, -1.148, 6.477], [2.047, -4.483, 6.793], [1.503, -2.562, 5.5], [0.414, -3.87, 6.081], [0.271, -0.589, 6.254], [9.857, -8.984, 19.15], [8.505, -6.449, 19.277], [12.594, -9.0, 19.111], [11.256, -6.439, 19.339], [15.244, -9.001, 18.911], [13.954, -6.425, 18.84], [9.889, -5.467, 21.604], [8.536, -8.062, 21.58], [12.599, -5.44, 21.549], [11.239, -8.07, 21.575], [15.258, -5.415, 21.539], [13.937, -7.952, 21.443], [9.881, -7.069, 23.968], [8.534, -4.498, 23.968], [12.575, -7.069, 23.968], [11.228, -4.498, 23.968], [15.268, -7.069, 23.968], [13.921, -4.498, 23.968], [9.881, -8.783, 26.321], [8.534, -6.212, 26.321], [12.575, -8.783, 26.321], [11.228, -6.212, 26.321], [15.268, -8.783, 26.321], [13.921, -6.212, 26.321]]}, "structure_relaxed_by_DFT": {"cell_angstrom": [[0.0, -5.143, 0.0], [8.081, 0.0, 0.0], [0.0, 0.0, 31.821]], "elements": ["O", "Al", "O", "O", "Al", "Al", "O", "O", "Al", "O", "Li", "O", "Li", "Li", "O", "Li", "O", "Al", "O", "O", "Al", "Al", "O", "O", "Al", "O", "Li", "O", "Li", "Li", "O", "Li", "O", "Al", "O", "O", "Al", "Al", "O", "O", "Al", "O", "Li", "O", "Li", "Li", "O", "Li", "Ag", "Ag", "Ag", "Ag", "Ag", "Ag", "Ag", "Ag", "Ag", "Ag", "Ag", "Ag", "Ag", "Ag", "Ag", "Ag", "Ag", "Ag", "Ag", "Ag", "Ag", "Ag", "Ag", "Ag"], "positions_angstrom": [[3.059, -1.379, 17.118], [1.478, -0.807, 16.836], [1.352, -4.238, 16.801], [5.769, -0.913, 16.389], [5.923, -4.321, 16.387], [4.284, -1.741, 15.945], [4.52, -3.463, 15.907], [0.696, -1.673, 15.565], [0.701, -3.429, 15.404], [7.162, -4.049, 15.176], [7.128, -0.969, 14.939], [3.7, -1.117, 14.407], [3.507, -4.221, 14.464], [1.93, -1.644, 13.893], [1.709, -3.653, 13.969], [6.344, -3.52, 13.457], [6.341, -1.487, 13.262], [4.713, -0.898, 12.98], [4.695, -4.284, 12.8], [0.963, -0.859, 12.437], [1.164, -4.247, 12.4], [7.554, -1.674, 11.989], [7.753, -3.43, 11.973], [4.001, -1.715, 11.603], [4.003, -3.472, 11.402], [2.381, -4.076, 11.124], [2.348, -0.959, 10.96], [6.989, -1.081, 10.438], [6.842, -4.16, 10.406], [5.18, -1.602, 9.969], [5.033, -3.651, 9.987], [1.597, -3.51, 9.478], [1.565, -1.52, 9.306], [8.032, -0.891, 9.026], [8.052, -4.273, 8.824], [4.24, -0.852, 8.418], [4.511, -4.228, 8.41], [2.741, -1.69, 7.976], [3.009, -3.438, 7.983], [7.33, -1.665, 7.586], [7.399, -3.447, 7.369], [5.776, -4.098, 7.212], [5.678, -0.898, 7.146], [2.056, -1.148, 6.477], [2.047, -4.483, 6.793], [1.503, -2.562, 5.5], [0.414, -3.87, 6.081], [0.271, -0.589, 6.254], [9.892, -8.974, 19.116], [8.525, -6.441, 19.256], [12.62, -8.996, 19.095], [11.277, -6.427, 19.307], [15.275, -8.995, 18.918], [13.968, -6.422, 18.865], [9.889, -5.446, 21.535], [8.544, -8.061, 21.521], [12.599, -5.452, 21.509], [11.248, -8.069, 21.518], [15.26, -5.419, 21.488], [13.947, -7.961, 21.405], [9.883, -7.061, 23.866], [8.536, -4.49, 23.866], [12.576, -7.061, 23.866], [11.229, -4.49, 23.866], [15.27, -7.061, 23.866], [13.923, -4.49, 23.866], [9.883, -8.776, 26.218], [8.536, -6.204, 26.218], [12.576, -8.776, 26.218], [11.229, -6.204, 26.218], [15.27, -8.776, 26.218], [13.923, -6.204, 26.218]]}, "run_times": ["search of a film's placings with PET-MAD (72 atoms): 69 s on 16 vCPUs (AMD EPYC).", "r²SCAN+rVV10 relaxation of a slab, 5 runs (24 to 72 atoms): 34 to 158 s each on 16 vCPUs (AMD EPYC, Intel Xeon).", "r²SCAN+rVV10 levels of a slab (72 atoms): 61 s on 16 vCPUs (AMD EPYC)."]}